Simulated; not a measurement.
{"formula": "ScZrFeNi", "space_group": "P4mm", "property": "Bader charges", "method": {"name": "r²SCAN, with Bader's analysis of the density", "program": "our DFT code", "known_error": "In our tests on over 100 crystals, our DFT code's and VASP's mean charges of an element differed by 0.01 e in the median, and by about 0.3 e at most, in perchlorates, where our DFT code's match a calculation with all the electrons."}, "notes": ["A Bader charge is not an oxidation state: in a salt it's usually smaller, and in an alloy it also counts how the atoms share the space.", "Our own script averages the atoms' charges, and gives any maximum of the density on a bond between two like atoms of a non-metal or metalloid to those atoms.", "Electrons between the atoms, as in an electride, count as an atom's unless the density has a maximum there.", "The remaining notes are on the crystal's structure and ground state.", "r²SCAN puts the magnetic metals Cr, Fe and Co too low in energy beside many of their compounds, so one that has been made can seem unstable, most of all where that element is among its competing phases.", "r²SCAN can give a metal moments that are too large, or that the real one lacks, and can choose the wrong order."], "structure": {"cell": {"a": 3.186, "c": 6.314}, "sites": [["Sc", "1a", 0, 0, 0], ["Zr", "1a", 0, 0, 0.4904], ["Fe", "1b", 0.5, 0.5, 0.2576], ["Ni", "1b", 0.5, 0.5, 0.7421]], "relaxed_in": "r²SCAN", "starting_structure": "a calculated one from the Alexandria database"}, "values": {"mean_charges_e": {"Sc": 1.44, "Zr": 1.28, "Fe": -1.33, "Ni": -1.39}, "mean_basin_volumes_Å3": {"Sc": 11.1, "Zr": 14.3, "Fe": 19.1, "Ni": 19.6}}, "ground_state": {"method": "r²SCAN", "program": "our DFT code", "energy_above_hull_meV_per_atom": 117, "magnetic_order": "ferromagnetic"}, "run_times": {"this_property": ["Our DFT code, r²SCAN single point with Bader charges (4 atoms, 3,456 k-points, spin-polarised): 2.9 min on 4 vCPUs (Intel Xeon)."]}}